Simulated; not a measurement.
{"subject": "A step of wet etching: the Si–Si bond of Si(SiH₃)₂(OH)–SiH₃, attacked in water by Br₂, as an oxidant, with 3 further water molecules", "context": "The cluster is a free molecule that stands for one site of silicon, with no lattice to hold it. The etchant is met in bromine water, and HBr with an oxidant. Clusters and etchants are crossed systematically, so this needn't be a workable etch, and one step's rate isn't a film's etch rate.", "cluster_smiles": "O[Si:1]([SiH3])([SiH3])[SiH3:2]", "etchant_smiles": "[Br:3][Br:4]", "numbered_atoms": "1 is the centre, 2 leaves it, and 3 or an atom like it attacks, and parts from 4. Protons on N, O, S and halogens are free to move, so the names are of the starting forms.", "total_charge": 0, "method": {"search": "A learned potential (OrbMol-v2), with a correction for the solvent that we fitted to DFT, searched at random for the complexes, intermediates and saddles, with protons passing directly or by way of the other molecules. It kept only paths on which the named etchant breaks the named bond, though a water may bind the centre too, and which leave the cluster's other bonds whole. So an attack by another of the molecules, on another bond or on a capping group may be faster. Most of that search ran on a quicker network that we taught to copy the potential, which then refined the lowest. All structures are closed shells, so no path by way of radicals, or of the solid's own electrons and holes, was searched.", "structures_and_vibrations": "B3LYP-D4 in PySCF, in a C-PCM continuum of water with SMD's radii (but at least 2 Å for metals), then converged the lowest candidates, followed each saddle downhill to both its ends by relaxations in short steps, and gave the vibrations, by differences of its forces. Its basis is def2-SVP on H to F, and def2-TZVP on heavier atoms without the main groups' f functions, with diffuse functions on N, chalcogens and halogens. Every structure, vibration and energy here is from DFT or beyond. ", "energies": "Final energies are single points by PySCF, in the def2-TZVPD basis with density fitting, in SMD's continuum of water at 25 °C, with SMD18's radii for Br and I and at least 2 Å for each metal. Elements past Kr have def2's scalar-relativistic core potentials, and there is no other relativity, no spin–orbit coupling and no counterpoise correction. The second continuum is C-PCM, with 1.2 times the van der Waals radii (1.32 Å for H, and at least 2.4 Å for metals) and no surface tensions. The values in a vacuum are on the same structures. There most ions with two or more negative charges don't bind their last electrons, which only the basis holds in. CCSD(T) is a composite estimate of its basis limit in a vacuum, with ωB97M-V's solvation energy added: Hartree–Fock in quadruple zeta, MP2's correlation extrapolated from triple and quadruple zeta (both by PySCF), and Psi4's DLPNO-CCSD(T) less its local MP2 in triple zeta, with its normal cut-offs, but for a tight one on pairs and looser ones on triples. The bases are jun-cc-pV(n+d)Z for H, B to F and Al to Cl, cc-pwCVnZ for the d block, and aug-cc-pwCVnZ less its highest diffuse shell for the heavier p block, with core potentials from Cu on. The d block's outer cores and the heavier p block's d shells are correlated, and other cores are frozen. On 14 small reactions of ours, the local approximation was 0.014 eV (0.6% of their mean size) from canonical CCSD(T) on average, and at most 0.04 eV (3%), and bound every complex a little too weakly.", "charges_and_bond_orders": "Charges, Wiberg's bond orders (both in intrinsic atomic orbitals) and frontier levels are ωB97M-V's in SMD. Atoms are numbered by their lines in that point's own structure, and angles are in degrees.", "free_energies": "A free energy adds to each method's energy the zero-point and thermal terms of a rigid rotor and harmonic oscillator, with Grimme's free-rotor entropy for soft modes, at 1 mol/L. Each state is the lowest arrangement that was found for it, with no symmetry number or entropy of conformers, so values are for one bond. Changes of conformer and of hydrogen bonds, the moves of protons away from an intermediate's centre or within the reactants' and products' complexes, and a metal's uptake of water are all taken to be fast.", "barriers_and_rates": "The barrier is the largest rise in free energy along the path, from the separate reactants, their complex, or any intermediate that is reached before that rise's top. B3LYP-D4, with estimated thermal terms, judges which minima off the path are so reached. But where such a minimum seemed deep enough to raise the barrier, and its way in lay within about 30 kJ/mol of that top, ωB97M-V at 25 °C settles it for all methods. Every method's barrier is along the path that is lowest by ωB97M-V, which needn't be its own lowest. Rates are Eyring's, with no tunnelling or recrossing. The continuum is that of pure water at 25 °C at every temperature, which is a rough stand-in for a hot or concentrated bath, and its own entropy is counted in the energy. Bringing molecules together costs a gas's entropy here, so a barrier from the separate reactants probably grows too fast with temperature, by roughly 15 kJ/mol in 100 K, and these rates give no reliable activation energy."}, "known_errors": "These calculations missed their check against measurements, in every method. On 31 measured rates of molecules in water, ωB97M-V's barriers are 13 kJ/mol (17%) off on average, which is over a hundredfold in rate. It orders 49 of 53 clearly different pairs of molecules' rates rightly, but its differences are about as far off as the measured ones are large. Against 19 etch rates of Si, Ge and their compounds, each taken as one site's barrier, it's 27 kJ/mol (30%) off, and orders only 16 of 21 clear pairs rightly, so it doesn't predict selectivities. Its 22 activation energies are 30 kJ/mol (51%) too low on average. No molecule tested an oxidation, fluoride's attack on Si, or any bond of Si or Ge but Si–O, and nothing tested HfO₂, ZrO₂, a low-k film or any III–V compound but AlN. For Si–Si and Si–H bonds, ωB97M-V's barriers are 4 kJ/mol (5%) off on average against five etch rates of silicon, in baths with no oxidant. The products' complex is the lowest oxidised form that was found, which may lie further steps beyond the last saddle. In our own tests, three new searches in place of the one, with an earlier and less thorough way of following them up, moved 102 barriers by 4 kJ/mol (6%) on average, 13 of them by over 10, and by at most 26. Converging and vibrating the structures again in a triple-zeta basis on every atom moved 21 smaller cases' barriers by 1.2 kJ/mol (1.4%) on average, and by at most 4. The forces leave out the grid's response. Adding it, on a finer grid, moved 34 structures' free energies by 0.3 kJ/mol on average (0.4% of a typical barrier), and by at most 3.", "separate_reactants": {"about": "The zero of every level is the cluster alone at 1 mol/L, and the etchant together with its waters at 1 mol/L, each in the continuum.", "cluster": {"centre": "Si2", "centre's_charge": 0.52, "centre's_neighbours": [{"atoms": "Si2–Si5", "group": "SiH₃, which leaves", "length_ang": 2.355, "bond_order": 0.95, "charge": 0.36}, {"atoms": "Si2–O1", "group": "OH", "length_ang": 1.682, "bond_order": 0.74, "charge": -0.9, "hydrogen_bonds_accepted": 0, "angle_from_the_leaving_atom": 111}, {"atoms": "Si2–Si3", "group": "SiH₃", "length_ang": 2.348, "bond_order": 0.97, "charge": 0.39, "angle_from_the_leaving_atom": 110}, {"atoms": "Si2–Si4", "group": "SiH₃", "length_ang": 2.355, "bond_order": 0.95, "charge": 0.36, "angle_from_the_leaving_atom": 109}], "highest_filled_eV": -9.275, "lowest_empty_eV": 0.667}, "etchant_with_its_waters": {"molecules": "Br₂ + 3 H₂O", "highest_filled_eV": -10.141}}, "mechanism": "oxidation in one step", "lowest_path_found": [{"point": "the reactants' complex", "molecules": "Si₄H₁₀O + Br₂ + 3 H₂O", "free_energy_at_25_C_kJ_per_mol": {"ωB97M-V": 23.0, "PBE0-D3(BJ)": 17.7, "r²SCAN-D4": 18.1, "LC-ωPBE-D3(BJ)": 20.3, "ωB97M-V in C-PCM": 24.0}, "energy_without_thermal_terms_by_ωB97M-V_kJ_per_mol": -31.4, "centre": "Si2", "centre's_charge": 0.46, "centre's_neighbours": [{"atoms": "Si2–Si5", "group": "SiH₃, which leaves", "length_ang": 2.348, "bond_order": 0.98, "charge": 0.39}, {"atoms": "Si2–O1", "group": "OH", "length_ang": 1.695, "bond_order": 0.71, "charge": -0.86, "hydrogen_bonds_accepted": 1, "angle_from_the_leaving_atom": 107}, {"atoms": "Si2–Si3", "group": "SiH₃", "length_ang": 2.354, "bond_order": 0.96, "charge": 0.37, "angle_from_the_leaving_atom": 111}, {"atoms": "Si2–Si4", "group": "SiH₃", "length_ang": 2.354, "bond_order": 0.96, "charge": 0.38, "angle_from_the_leaving_atom": 110}], "imaginary_modes_counted_as_real_per_cm": ["116i"]}, {"point": "saddle 1", "what": "Between the two ends of its descents, Si2–Br7 forms, Si5–Br7 forms, Si2–Si5 breaks and Br6–Br7 breaks.", "unstable_mode_per_cm": "102i", "that_mode_mostly_changes": ["Si5–Br7", "Si2–Br7", "Br6–Br7", "Si2–Si5"], "free_energy_at_25_C_kJ_per_mol": {"ωB97M-V": 79.9, "PBE0-D3(BJ)": 51.5, "r²SCAN-D4": 40.7, "LC-ωPBE-D3(BJ)": 89.4, "ωB97M-V in C-PCM": 79.4}, "energy_without_thermal_terms_by_ωB97M-V_kJ_per_mol": 10.2, "centre": "Si2", "centre's_charge": 0.53, "centre's_neighbours": [{"atoms": "Si2–Si5", "group": "SiH₃(Br), which leaves", "length_ang": 2.513, "bond_order": 0.73, "charge": 0.37}, {"atoms": "Si2–O1", "group": "OH", "length_ang": 1.649, "bond_order": 0.78, "charge": -0.89, "hydrogen_bonds_accepted": 1, "angle_from_the_leaving_atom": 115}, {"atoms": "Si2–Si3", "group": "SiH₃", "length_ang": 2.351, "bond_order": 0.95, "charge": 0.39, "angle_from_the_leaving_atom": 119}, {"atoms": "Si2–Si4", "group": "SiH₃", "length_ang": 2.374, "bond_order": 0.89, "charge": 0.4, "angle_from_the_leaving_atom": 89}, {"atoms": "Si2–Br7", "group": "Br(Br)(Si)", "length_ang": 2.904, "bond_order": 0.18, "charge": 0.05, "hydrogen_bonds_accepted": 0, "angle_from_the_leaving_atom": 65}], "other_changing_bonds": [{"atoms": "Si5–Br7", "length_ang": 2.928, "bond_order": 0.19}, {"atoms": "Br6–Br7", "length_ang": 2.503, "bond_order": 0.71}]}, {"point": "the products' complex", "molecules": "Si₄H₉OBr + Br⁻ + H₃O⁺ + 2 H₂O", "free_energy_at_25_C_kJ_per_mol": {"ωB97M-V": -317.5, "PBE0-D3(BJ)": -300.8, "r²SCAN-D4": -305.3, "LC-ωPBE-D3(BJ)": -316.5, "ωB97M-V in C-PCM": -311.9}, "energy_without_thermal_terms_by_ωB97M-V_kJ_per_mol": -396.2, "centre": "Si2", "centre's_charge": 0.75, "centre's_neighbours": [{"atoms": "Si2–Si5", "group": "SiH₃(O), which leaves", "length_ang": 3.171, "bond_order": 0, "charge": 1.02}, {"atoms": "Si2–O1", "group": "O(Si)", "length_ang": 1.64, "bond_order": 0.74, "charge": -0.99, "hydrogen_bonds_accepted": 0}, {"atoms": "Si2–Si3", "group": "SiH₃", "length_ang": 2.355, "bond_order": 0.94, "charge": 0.38}, {"atoms": "Si2–Si4", "group": "SiH₃", "length_ang": 2.351, "bond_order": 0.95, "charge": 0.4}, {"atoms": "Si2–Br7", "group": "Br", "length_ang": 2.335, "bond_order": 0.78, "charge": -0.39, "hydrogen_bonds_accepted": 0}]}], "barrier": {"at_25_C_kJ_per_mol": {"ωB97M-V": 79.9, "PBE0-D3(BJ)": 51.5, "r²SCAN-D4": 40.7, "LC-ωPBE-D3(BJ)": 89.4, "ωB97M-V in C-PCM": 79.4}, "range_over_the_methods_kJ_per_mol": 48.7, "that_range_as_percent_of_ωB97M-V's_barrier": 61, "by_ωB97M-V_it_runs": "from the separate reactants to saddle 1", "its_parts_by_ωB97M-V_kJ_per_mol": {"energy_in_a_vacuum": -31.3, "the_continuum": 41.5, "zero_point_energy": 9.0, "thermal_enthalpy": -2.4, "minus_T_times_entropy": 63.2}, "the_same_rise_by_the_structures'_B3LYP-D4_kJ_per_mol": 57.1}, "rates": [{"celsius": 25, "barrier_by_ωB97M-V_kJ_per_mol": 79.9, "log10_of_the_rate_per_second_with_1_mol_per_L_of_etchant": {"ωB97M-V": -1.2, "PBE0-D3(BJ)": 3.8, "r²SCAN-D4": 5.7, "LC-ωPBE-D3(BJ)": -2.9, "ωB97M-V in C-PCM": -1.1}, "log10_of_the_dilute_rate_constant_from_the_separate_reactants_by_ωB97M-V_L_per_mol_s": -1.2}, {"celsius": 80, "barrier_by_ωB97M-V_kJ_per_mol": 91.7, "log10_of_the_rate_per_second_with_1_mol_per_L_of_etchant": {"ωB97M-V": -0.7, "PBE0-D3(BJ)": 3.5, "r²SCAN-D4": 5.1, "LC-ωPBE-D3(BJ)": -2.1, "ωB97M-V in C-PCM": -0.6}}], "net_reaction": {"about": "That bond's reaction with the neutral reagent, between separate molecules in the continuum with no explicit water, each at 1 mol/L but for water, which is pure. The path's own products may differ from these, as by taking up water. Against eight measured equilibria, ωB97M-V's net reactions are 28 kJ/mol (109%) too favourable for the four in which HF replaces a borate's OH, and 6 (47%) off on average for the rest.", "smiles": "BrBr + O[Si]([SiH3])([SiH3])[SiH3] >> O[Si]([SiH3])([SiH3])Br + [SiH3]Br", "free_energy_at_25_C_kJ_per_mol": {"ωB97M-V": -294.9, "PBE0-D3(BJ)": -279.0, "r²SCAN-D4": -287.0, "LC-ωPBE-D3(BJ)": -290.4, "CCSD(T)": -289.1, "ωB97M-V in C-PCM": -292.7}, "energy_without_thermal_terms_by_ωB97M-V_kJ_per_mol": -296.3}, "starts_in_the_search": 7791, "doubts": ["Some of these results are doubtful; see the notes after them."], "series": ["Si–SiH₃, with OH or SiH₃ on the centre, in which what changes is the number of SiH₃ groups on the centre", "Si(OH)–SiH₃, with SiH₃ or GeH₃ on the centre, in which what changes is the number of GeH₃ groups on the centre", "M(OH) with three M′H₃ groups, one of which leaves, in which what changes is the elements M and M′", "Si(SiH₃)(OH)R–SiH₃, in which what changes is the group R on the centre", "Si(SiH₃)₂(OH)–SiH₃ with each etchant"], "structures_ang": {"the separate cluster": ["O 1.769 0.957 -0.796", "Si 0.400 0.199 -0.180", "Si 0.738 -2.098 -0.523", "Si 0.139 0.630 2.121", "Si -1.545 0.896 -1.312", "H 1.812 1.925 -0.749", "H 1.955 -2.570 0.191", "H -0.440 -2.839 0.001", "H 0.890 -2.403 -1.970", "H 1.317 0.153 2.893", "H -0.026 2.088 2.373", "H -1.073 -0.075 2.619", "H -1.761 2.358 -1.143", "H -2.724 0.178 -0.758", "H -1.449 0.602 -2.767"], "the reactants' complex": ["O -0.339 0.727 -0.122", "Si 1.085 -0.190 -0.057", "Si 2.723 0.952 1.189", "Si 1.845 -0.557 -2.254", "Si 0.538 -2.234 0.963", "Br -1.382 1.313 2.126", "Br -2.333 1.825 4.250", "O -0.087 3.029 -1.360", "O -2.594 -0.584 -1.103", "O -3.550 -2.038 1.059", "H -1.819 -0.064 -0.794", "H 4.005 0.203 1.114", "H 2.325 1.078 2.616", "H 2.933 2.316 0.633", "H 0.812 -1.270 -3.051", "H 3.081 -1.384 -2.217", "H 2.153 0.734 -2.924", "H 0.084 -2.034 2.363", "H 1.758 -3.085 0.970", "H -0.532 -2.932 0.205", "H -0.395 3.782 -0.829", "H -0.616 3.066 -2.173", "H -3.235 0.076 -1.408", "H -3.204 -1.527 0.290", "H -2.982 -2.821 1.105", "H -0.278 1.616 -0.590"], "saddle 1": ["O 0.599 0.875 -0.070", "Si 0.068 0.007 1.228", "Si 1.650 -1.439 2.193", "Si -0.573 1.657 2.809", "Si -2.336 -0.712 1.091", "Br 0.375 -3.711 -2.399", "Br -0.452 -2.209 -0.576", "O 0.410 0.168 -3.856", "O -1.149 1.638 -2.125", "O 2.250 -0.085 -1.861", "H 1.267 0.483 -0.720", "H 0.932 -2.544 2.878", "H 2.461 -0.695 3.191", "H 2.545 -1.988 1.144", "H -1.808 2.358 2.378", "H 0.548 2.627 2.912", "H -0.796 0.997 4.119", "H -2.605 -0.462 2.533", "H -2.879 0.384 0.253", "H -2.993 -1.992 0.754", "H -0.221 0.715 -3.326", "H 0.660 0.726 -4.608", "H -2.015 1.245 -1.932", "H -0.604 1.441 -1.331", "H 2.992 0.521 -2.012", "H 1.676 -0.004 -2.666"], "the products' complex": ["O 0.444 1.185 -0.154", "Si 0.858 0.615 -1.635", "Si 2.367 -1.188 -1.515", "Si -1.018 0.559 -3.051", "Si 0.850 2.020 1.208", "Br -0.954 -2.199 -0.849", "Br 2.167 2.307 -2.572", "O -1.381 -0.303 2.988", "O -2.655 0.023 0.850", "O 0.386 -1.859 2.119", "H -0.614 -0.961 2.689", "H 2.072 -2.187 -2.570", "H 2.344 -1.825 -0.176", "H 3.745 -0.670 -1.747", "H -0.951 -0.615 -3.956", "H -2.282 0.548 -2.277", "H -1.007 1.788 -3.892", "H 1.572 1.122 2.141", "H -0.399 2.503 1.836", "H 1.716 3.170 0.857", "H -2.488 0.900 0.466", "H -1.938 -0.756 3.647", "H -2.204 -0.615 0.242", "H -1.960 -0.127 2.127", "H 0.083 -2.020 1.191", "H 1.247 -1.416 2.034"]}, "notes_on_the_results": {"doubts": ["For the reactants' complex: a further imaginary mode of 116i cm⁻¹ remained, though it was pushed along that mode and relaxed again."]}, "run_times": ["search by a learned potential (OrbMol-v2) plus a model of solvation (26 atoms): 652 s on 32 vCPUs (Intel Xeon).", "convergence of saddles, with the descents to their ends, by B3LYP-D4 in C-PCM water, in PySCF (26 atoms): 982 s on 16 vCPUs (AMD EPYC).", "relaxation of the lowest candidates by B3LYP-D4 in C-PCM water, in PySCF, 3 runs (26 atoms): 480 to 887 s each on 16 vCPUs (AMD EPYC, Intel Xeon).", "vibrations by B3LYP-D4 in C-PCM water, in PySCF, 3 runs (26 atoms): 687 to 810 s each on 32 vCPUs (AMD EPYC).", "search by a learned potential (OrbMol-v2) plus a model of solvation, 3 runs (11 to 15 atoms): 19 to 252 s each on 16 vCPUs (AMD EPYC).", "relaxation of the lowest candidates by B3LYP-D4 in C-PCM water, in PySCF, 5 runs (2 to 15 atoms): 15 to 268 s each on 4 vCPUs (AMD EPYC).", "vibrations by B3LYP-D4 in C-PCM water, in PySCF, 2 runs (12 to 15 atoms): 99 to 125 s each on 16 vCPUs (AMD EPYC).", "vibrations by B3LYP-D4 in C-PCM water, in PySCF, 3 runs (2 to 11 atoms): 10 to 253 s each on 4 vCPUs (AMD EPYC).", "search by a learned potential (OrbMol-v2) plus a model of solvation, 2 runs (2 to 5 atoms): 14 to 16 s each on 4 vCPUs (AMD EPYC, Intel Xeon).", "def2-TZVPD single points in PySCF, in four functionals in SMD water, and in ωB97M-V also in C-PCM and a vacuum, 3 runs (26 atoms): 605 to 641 s each on 8 vCPUs (AMD EPYC).", "def2-TZVPD single points in PySCF, in four functionals in SMD water, and in ωB97M-V also in C-PCM and a vacuum, 5 runs (2 to 15 atoms): 29 to 150 s each on 4 vCPUs (AMD EPYC)."]}